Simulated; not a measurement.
{"material": "amorphous Ta₀.₉Ca₀.₁O₂.₃₅ on SiGe₃", "family": "amorphous insulators on silicon, germanium and other cubic channels", "design": {"channel": "SiGe3", "host": "Ta", "guest": "Ca", "share": 0.1, "nitrogen": 0}, "what": "one periodic stack of amorphous Ta₀.₉Ca₀.₁O₂.₃₅ and SiGe₃(001), with two interfaces", "formula": "Ca4Ta32Ge64O100Si24", "method": "A stack is periodic, with two abrupt interfaces on SiGe₃(001), and has no native oxide, interlayer, hydrogen or fixed charge. The insulator has just enough extra anions to take the electrons of the faces' cut bonds. The channel is an unstrained, ordered cell of eight atoms, and not a random alloy. The insulator was melted and quenched between the faces by the learned potential PET-MAD, with every mass set to 25 u, under restraints that keep the channel whole, its back bonds free of anions, the anions apart and the film unpolarised. Then r²SCAN relaxed it for up to about eight steps at one k-point, with the channel's inner planes held, and lined up the two sides by the potentials at their atoms. The insulator's edges are medians over 6 cells of the glass alone, which PET-MAD quenched and r²SCAN relaxed. They are from PBE0 with 1/ε∞ of exact exchange, in one snapshot of PET-MAD's zero-point and 300 K vibrations. The channel's edges are HSE06's at r²SCAN's lattice, with the valence edge raised as spin–orbit coupling raises r²SCAN's. The code is our DFT code, but for the channel's lattice and spin–orbit shift and the glass's ε∞, which are VASP's.", "check_against_measurements": {"summary": "This method failed its check, against internal photoemission from one group on 12 channels and photoemission from seven groups on silicon. Between channels, a change in the insulator's conduction edge over the channel's valence edge was 0.68 eV off (root mean square), where 0.5 was allowed and predicting no change gives 0.70. A change of insulator was 0.69 eV off for electrons, against 0.64, and 0.87 for holes, against 0.92. Without silica, both were about twice as far off as predicting no change. Against internal photoemission, the conduction edges of insulators other than silica lay 0.5 eV too low on silicon, on average, and 0.5 eV too high on germanium. Barriers for holes were 0.7 eV too high on average, and Al₂O₃'s and HfO₂'s on silicon 0.9 to 2.3 eV too high. Nine of the alloy channels weren't compared, SiGe among them. The channel's gap, which the barrier for electrons subtracts, is unchecked, as are the density, the permittivity and the bonds.", "properties": {}}, "caveats": ["The potential feels no long-range field, and it sets where the ions near the interface end up, and so the interface's dipole. Melting eight pairs again in r²SCAN moved their mean barriers by up to 0.7 eV, and the standard errors leave that out.", "A stack has a gap if r²SCAN gives it over 0.3 eV at its one k-point. The others are averaged in, and the mean is unsound if they are the majority.", "By our own rule, a cell is partly crystallised if its cations' strongest Bragg peak is over half a perfect crystal's. Glassy ones have 0.15 to 0.4 of it, and some lie between.", "The hybrid's gaps of these glasses can miss those of real films by about 2 eV either way. Silica's is 9.9 eV against a measured 8.9 (Afanas'ev and Stesmans, 2000)."], "this_stack": {"electron_barrier_ev": 0.683, "hole_barrier_ev": 4.227, "r2scan_gap_at_one_k_point_ev": 0.474}, "mean_of_all_stacks": {"electron_barrier_ev": 1.217, "hole_barrier_ev": 3.693, "percent_with_a_gap": 100.0}, "partly_crystallised": false, "strongest_bragg_peak_of_the_cations": 0.235, "mean_atom_of_the_channel_faces": {"bonds_to_insulator_anions": 2.062, "bonds_to_insulator_cations": 0.0, "bonds_along_the_face": 0.0, "share_with_under_four_bonds": 0.0}, "largest_force_left_ev_angstrom": 0.103, "quench_ps": 13.8, "structure_from_learned_potential": {"lattice_angstrom": [[11.229, 0.0, 0.0], [0.0, 11.229, 0.0], [0.0, 0.0, 34.041]], "sites_fractional": [["Ge", 0.9704, 0.9918, 0.4094], ["Ge", 0.2498, 0.2777, 0.4123], ["Ge", 0.0228, 0.5136, 0.4104], ["Ge", 0.2232, 0.7294, 0.4111], ["Ge", 0.5256, 0.0191, 0.4108], ["Ge", 0.7309, 0.2264, 0.4064], ["Ge", 0.484, 0.4688, 0.4189], ["Ge", 0.7698, 0.7733, 0.4121], ["Ge", 0.3649, 0.1237, 0.3745], ["Ge", 0.3777, 0.6162, 0.3747], ["Ge", 0.8659, 0.1191, 0.3642], ["Ge", 0.8725, 0.624, 0.3718], ["Si", 0.129, 0.3838, 0.3661], ["Si", 0.1215, 0.8802, 0.372], ["Si", 0.6199, 0.3766, 0.3714], ["Si", 0.6308, 0.8773, 0.3695], ["Si", 0.2477, 0.9983, 0.3317], ["Si", 0.2546, 0.5042, 0.3291], ["Si", 0.7443, 0.9947, 0.3268], ["Si", 0.7474, 0.4981, 0.3317], ["Ge", 0.001, 0.252, 0.3295], ["Ge", 0.0003, 0.7506, 0.3309], ["Ge", 0.4962, 0.2485, 0.3316], ["Ge", 0.4994, 0.7489, 0.3325], ["Ge", 0.1264, 0.1236, 0.2886], ["Ge", 0.3736, 0.3764, 0.2886], ["Ge", 0.1264, 0.6236, 0.2886], ["Ge", 0.3736, 0.8764, 0.2886], ["Ge", 0.6264, 0.1236, 0.2886], ["Ge", 0.8736, 0.3764, 0.2886], ["Ge", 0.6264, 0.6236, 0.2886], ["Ge", 0.8736, 0.8764, 0.2886], ["Ge", 0.0014, 0.9986, 0.2465], ["Ge", 0.2486, 0.2514, 0.2465], ["Ge", 0.0014, 0.4986, 0.2465], ["Ge", 0.2486, 0.7514, 0.2465], ["Ge", 0.5014, 0.9986, 0.2465], ["Ge", 0.7486, 0.2514, 0.2465], ["Ge", 0.5014, 0.4986, 0.2465], ["Ge", 0.7486, 0.7514, 0.2465], ["Ge", 0.3736, 0.1236, 0.2053], ["Ge", 0.3736, 0.6236, 0.2053], ["Ge", 0.8736, 0.1236, 0.2053], ["Ge", 0.8736, 0.6236, 0.2053], ["Si", 0.1264, 0.3764, 0.2052], ["Si", 0.1264, 0.8764, 0.2052], ["Si", 0.6264, 0.3764, 0.2052], ["Si", 0.6264, 0.8764, 0.2052], ["Si", 0.2486, 0.9986, 0.1649], ["Si", 0.2486, 0.4986, 0.1649], ["Si", 0.7486, 0.9986, 0.1649], ["Si", 0.7486, 0.4986, 0.1649], ["Ge", 0.0014, 0.2514, 0.1649], ["Ge", 0.0014, 0.7514, 0.1649], ["Ge", 0.5014, 0.2514, 0.1649], ["Ge", 0.5014, 0.7514, 0.1649], ["Ge", 0.1264, 0.1236, 0.1237], ["Ge", 0.3736, 0.3764, 0.1237], ["Ge", 0.1264, 0.6236, 0.1237], ["Ge", 0.3736, 0.8764, 0.1237], ["Ge", 0.6264, 0.1236, 0.1237], ["Ge", 0.8736, 0.3764, 0.1237], ["Ge", 0.6264, 0.6236, 0.1237], ["Ge", 0.8736, 0.8764, 0.1237], ["Ge", 0.0024, 0.9974, 0.0815], ["Ge", 0.2521, 0.2454, 0.0807], ["Ge", 0.9949, 0.5041, 0.0805], ["Ge", 0.251, 0.7556, 0.0809], ["Ge", 0.4965, 0.0031, 0.0806], ["Ge", 0.7558, 0.2468, 0.0794], ["Ge", 0.5045, 0.4981, 0.083], ["Ge", 0.7468, 0.7568, 0.0799], ["Ge", 0.3602, 0.1052, 0.0357], ["Ge", 0.3742, 0.621, 0.0435], ["Ge", 0.878, 0.1102, 0.0371], ["Ge", 0.8653, 0.6283, 0.0369], ["Si", 0.1247, 0.3783, 0.0438], ["Si", 0.1382, 0.892, 0.0395], ["Si", 0.6359, 0.3847, 0.0418], ["Si", 0.6213, 0.8829, 0.039], ["Si", 0.1741, 0.0247, 0.9843], ["Si", 0.2704, 0.4764, 0.0068], ["Si", 0.742, 0.9966, 0.9947], ["Si", 0.7145, 0.5309, 0.9964], ["Ge", 0.0146, 0.2452, 0.0017], ["Ge", 0.0308, 0.7404, 0.0035], ["Ge", 0.4885, 0.2667, 0.0082], ["Ge", 0.5058, 0.7354, 0.0019], ["O", 0.3556, 0.3004, 0.8115], ["Ta", 0.4495, 0.7199, 0.7129], ["O", 0.1756, 0.4512, 0.6], ["O", 0.4249, 0.5703, 0.7466], ["O", 0.3608, 0.6449, 0.6733], ["O", 0.9179, 0.6512, 0.7171], ["Ta", 0.4306, 0.7476, 0.5855], ["Ta", 0.7707, 0.3982, 0.665], ["O", 0.3531, 0.1217, 0.6493], ["O", 0.5023, 0.0298, 0.9402], ["O", 0.516, 0.1095, 0.8054], ["O", 0.4044, 0.9915, 0.8711], ["O", 0.735, 0.4522, 0.737], ["O", 0.9652, 0.5044, 0.8155], ["Ta", 0.3568, 0.4633, 0.7846], ["O", 0.7616, 0.9379, 0.5719], ["Ta", 0.651, 0.0637, 0.5927], ["O", 0.8472, 0.5269, 0.8817], ["O", 0.6991, 0.035, 0.8918], ["O", 0.3492, 0.6081, 0.5973], ["O", 0.727, 0.1756, 0.5584], ["Ta", 0.4059, 0.9146, 0.9224], ["Ta", 0.3797, 0.8707, 0.4905], ["O", 0.2039, 0.8416, 0.8914], ["O", 0.9922, 0.4134, 0.7447], ["O", 0.2602, 0.4906, 0.9584], ["O", 0.9113, 0.8815, 0.8924], ["O", 0.0847, 0.2588, 0.8107], ["O", 0.2155, 0.8293, 0.808], ["O", 0.4824, 0.9516, 0.4566], ["O", 0.9537, 0.2498, 0.5184], ["O", 0.5285, 0.5469, 0.8872], ["O", 0.116, 0.7523, 0.7376], ["O", 0.4221, 0.7875, 0.9606], ["Ta", 0.8715, 0.3935, 0.9186], ["O", 0.7024, 0.9885, 0.6435], ["Ta", 0.1946, 0.8868, 0.754], ["O", 0.2764, 0.0721, 0.7572], ["O", 0.6947, 0.1148, 0.9719], ["O", 0.2361, 0.2906, 0.8896], ["Ta", 0.7423, 0.7792, 0.5855], ["O", 0.1283, 0.2021, 0.731], ["Ta", 0.9563, 0.687, 0.6635], ["O", 0.9398, 0.2947, 0.9597], ["O", 0.7721, 0.3464, 0.6142], ["O", 0.7389, 0.7386, 0.8654], ["O", 0.1198, 0.6251, 0.4298], ["O", 0.8994, 0.7471, 0.7934], ["Ta", 0.8977, 0.6364, 0.8411], ["O", 0.6315, 0.0956, 0.7166], ["O", 0.1145, 0.6456, 0.646], ["O", 0.4383, 0.7631, 0.53], ["O", 0.8789, 0.879, 0.4289], ["O", 0.0529, 0.7536, 0.9468], ["Ta", 0.0644, 0.337, 0.7038], ["O", 0.5735, 0.8267, 0.9035], ["O", 0.138, 0.6205, 0.9972], ["Ta", 0.2304, 0.7184, 0.8497], ["Ta", 0.0634, 0.9137, 0.9127], ["Ta", 0.4647, 0.2665, 0.6607], ["O", 0.5443, 0.5037, 0.4627], ["O", 0.3964, 0.7494, 0.8639], ["Ta", 0.6184, 0.5567, 0.7677], ["O", 0.079, 0.0643, 0.8879], ["O", 0.7098, 0.7054, 0.4512], ["Ta", 0.4148, 0.1367, 0.8446], ["Ta", 0.5565, 0.6871, 0.8646], ["O", 0.1611, 0.4479, 0.6801], ["Ta", 0.2522, 0.5453, 0.6407], ["Ta", 0.2586, 0.1162, 0.6962], ["O", 0.7384, 0.6932, 0.5423], ["O", 0.9864, 0.4273, 0.452], ["O", 0.527, 0.9945, 0.5689], ["Ca", 0.618, 0.2307, 0.7655], ["O", 0.9758, 0.3045, 0.8818], ["Ta", 0.9847, 0.2567, 0.4651], ["O", 0.8725, 0.7318, 0.6162], ["Ta", 0.9408, 0.806, 0.7435], ["Ta", 0.1097, 0.2191, 0.8669], ["Ta", 0.6218, 0.1745, 0.9239], ["O", 0.6062, 0.3526, 0.6777], ["Ta", 0.74, 0.882, 0.9037], ["O", 0.9919, 0.0915, 0.4489], ["O", 0.2845, 0.5736, 0.8171], ["O", 0.3571, 0.8109, 0.7445], ["O", 0.6124, 0.6707, 0.7269], ["O", 0.5031, 0.2226, 0.8829], ["O", 0.7746, 0.4746, 0.9582], ["O", 0.367, 0.366, 0.4303], ["O", 0.3666, 0.3878, 0.6434], ["O", 0.1548, 0.2566, 0.453], ["O", 0.0443, 0.9799, 0.9631], ["O", 0.3362, 0.8588, 0.6047], ["Ca", 0.3391, 0.0462, 0.5821], ["O", 0.9857, 0.2805, 0.5939], ["O", 0.3779, 0.3785, 0.004], ["O", 0.2995, 0.9768, 0.5181], ["O", 0.2389, 0.3844, 0.7563], ["O", 0.6263, 0.1276, 0.4285], ["O", 0.5247, 0.2771, 0.9559], ["O", 0.3952, 0.227, 0.7113], ["O", 0.0485, 0.6925, 0.8565], ["O", 0.2754, 0.7927, 0.4568], ["O", 0.7888, 0.8856, 0.7274], ["O", 0.9698, 0.8382, 0.6809], ["O", 0.7379, 0.2835, 0.9088], ["O", 0.2197, 0.9581, 0.6975], ["O", 0.1438, 0.2147, 0.6607], ["Ta", 0.8579, 0.4274, 0.7788], ["O", 0.2642, 0.9804, 0.9492], ["Ta", 0.2229, 0.2188, 0.783], ["O", 0.5583, 0.1837, 0.6213], ["O", 0.6139, 0.6281, 0.9833], ["O", 0.5569, 0.6576, 0.8096], ["O", 0.7995, 0.2864, 0.7931], ["O", 0.2264, 0.2053, 0.5746], ["Ta", 0.1369, 0.597, 0.9383], ["Ca", 0.3958, 0.401, 0.9154], ["Ca", 0.7056, 0.5611, 0.493], ["O", 0.0355, 0.9474, 0.7591], ["O", 0.8229, 0.267, 0.4459], ["O", 0.9128, 0.3142, 0.6801], ["O", 0.1496, 0.167, 0.9861], ["O", 0.2329, 0.5986, 0.8936], ["O", 0.5307, 0.4162, 0.7838], ["O", 0.0167, 0.4965, 0.931], ["O", 0.2426, 0.1207, 0.8312], ["Ta", 0.6685, 0.9535, 0.696], ["O", 0.8233, 0.5492, 0.6584], ["O", 0.7678, 0.8966, 0.9589], ["O", 0.7917, 0.4274, 0.536], ["Ta", 0.1424, 0.2898, 0.6084], ["Ta", 0.8414, 0.2986, 0.5607], ["O", 0.5864, 0.7527, 0.6081], ["O", 0.7554, 0.556, 0.8024], ["O", 0.5308, 0.8569, 0.6905]]}, "structure_after_r2scan": {"lattice_angstrom": [[11.229, 0.0, 0.0], [0.0, 11.229, 0.0], [0.0, 0.0, 34.041]], "sites_fractional": [["Ge", 0.9693, 0.9894, 0.4087], ["Ge", 0.2511, 0.2784, 0.4117], ["Ge", 0.0215, 0.5118, 0.4094], ["Ge", 0.2183, 0.7274, 0.4094], ["Ge", 0.5261, 0.0194, 0.4095], ["Ge", 0.7293, 0.2254, 0.4057], ["Ge", 0.4815, 0.4683, 0.4174], ["Ge", 0.768, 0.774, 0.413], ["Ge", 0.3633, 0.1221, 0.375], ["Ge", 0.3754, 0.6171, 0.3747], ["Ge", 0.8656, 0.1185, 0.3641], ["Ge", 0.8686, 0.623, 0.3728], ["Si", 0.1299, 0.3834, 0.3661], ["Si", 0.1203, 0.88, 0.3717], ["Si", 0.6194, 0.3759, 0.3713], ["Si", 0.6314, 0.8774, 0.3697], ["Si", 0.2475, 0.9975, 0.3311], ["Si", 0.2544, 0.5042, 0.3286], ["Si", 0.744, 0.9943, 0.3264], ["Si", 0.7467, 0.4974, 0.3311], ["Ge", 0.0013, 0.2521, 0.3292], ["Ge", 0.9983, 0.7489, 0.3309], ["Ge", 0.4959, 0.2473, 0.3314], ["Ge", 0.4993, 0.7493, 0.332], ["Ge", 0.1264, 0.1236, 0.2886], ["Ge", 0.3736, 0.3764, 0.2886], ["Ge", 0.1264, 0.6236, 0.2886], ["Ge", 0.3736, 0.8764, 0.2886], ["Ge", 0.6264, 0.1236, 0.2886], ["Ge", 0.8736, 0.3764, 0.2886], ["Ge", 0.6264, 0.6236, 0.2886], ["Ge", 0.8736, 0.8764, 0.2886], ["Ge", 0.0014, 0.9986, 0.2465], ["Ge", 0.2486, 0.2514, 0.2465], ["Ge", 0.0014, 0.4986, 0.2465], ["Ge", 0.2486, 0.7514, 0.2465], ["Ge", 0.5014, 0.9986, 0.2465], ["Ge", 0.7486, 0.2514, 0.2465], ["Ge", 0.5014, 0.4986, 0.2465], ["Ge", 0.7486, 0.7514, 0.2465], ["Ge", 0.3736, 0.1236, 0.2053], ["Ge", 0.3736, 0.6236, 0.2053], ["Ge", 0.8736, 0.1236, 0.2053], ["Ge", 0.8736, 0.6236, 0.2053], ["Si", 0.1264, 0.3764, 0.2052], ["Si", 0.1264, 0.8764, 0.2052], ["Si", 0.6264, 0.3764, 0.2052], ["Si", 0.6264, 0.8764, 0.2052], ["Si", 0.2486, 0.9986, 0.1649], ["Si", 0.2486, 0.4986, 0.1649], ["Si", 0.7486, 0.9986, 0.1649], ["Si", 0.7486, 0.4986, 0.1649], ["Ge", 0.0014, 0.2514, 0.1649], ["Ge", 0.0014, 0.7514, 0.1649], ["Ge", 0.5014, 0.2514, 0.1649], ["Ge", 0.5014, 0.7514, 0.1649], ["Ge", 0.1264, 0.1236, 0.1237], ["Ge", 0.3736, 0.3764, 0.1237], ["Ge", 0.1264, 0.6236, 0.1237], ["Ge", 0.3736, 0.8764, 0.1237], ["Ge", 0.6264, 0.1236, 0.1237], ["Ge", 0.8736, 0.3764, 0.1237], ["Ge", 0.6264, 0.6236, 0.1237], ["Ge", 0.8736, 0.8764, 0.1237], ["Ge", 0.003, 0.9971, 0.0823], ["Ge", 0.2533, 0.2442, 0.0809], ["Ge", 0.9967, 0.5032, 0.0806], ["Ge", 0.2515, 0.753, 0.081], ["Ge", 0.4966, 0.0024, 0.0807], ["Ge", 0.7565, 0.2452, 0.0801], ["Ge", 0.5049, 0.4973, 0.0834], ["Ge", 0.7488, 0.7535, 0.0802], ["Ge", 0.3616, 0.1053, 0.0346], ["Ge", 0.3722, 0.6156, 0.0426], ["Ge", 0.8783, 0.1078, 0.0373], ["Ge", 0.8656, 0.6246, 0.036], ["Si", 0.1259, 0.3762, 0.0435], ["Si", 0.1369, 0.8911, 0.0402], ["Si", 0.6376, 0.3837, 0.0424], ["Si", 0.6222, 0.8799, 0.0398], ["Si", 0.1761, 0.0223, 0.9863], ["Si", 0.2738, 0.4663, 0.0056], ["Si", 0.7446, 0.9891, 0.9952], ["Si", 0.7153, 0.5258, 0.9965], ["Ge", 0.0162, 0.2412, 0.0027], ["Ge", 0.0277, 0.7424, 0.005], ["Ge", 0.4929, 0.2655, 0.0101], ["Ge", 0.5095, 0.7305, 0.0038], ["O", 0.3414, 0.2973, 0.8121], ["Ta", 0.4382, 0.7069, 0.7117], ["O", 0.1738, 0.4502, 0.5937], ["O", 0.4189, 0.5646, 0.7479], ["O", 0.3524, 0.6248, 0.673], ["O", 0.8972, 0.6415, 0.7213], ["Ta", 0.4178, 0.7498, 0.5836], ["Ta", 0.7498, 0.3726, 0.6654], ["O", 0.3346, 0.1122, 0.6468], ["O", 0.508, 0.0304, 0.9443], ["O", 0.5018, 0.1157, 0.8107], ["O", 0.3934, 0.994, 0.8756], ["O", 0.7198, 0.4364, 0.7358], ["O", 0.9636, 0.5044, 0.8093], ["Ta", 0.3469, 0.4558, 0.7854], ["O", 0.7532, 0.9253, 0.5779], ["Ta", 0.6423, 0.0562, 0.5934], ["O", 0.8485, 0.5144, 0.8789], ["O", 0.6982, 0.0272, 0.8925], ["O", 0.3316, 0.6126, 0.5969], ["O", 0.7211, 0.1636, 0.5589], ["Ta", 0.4111, 0.9176, 0.9265], ["Ta", 0.3768, 0.8693, 0.4877], ["O", 0.1882, 0.8392, 0.889], ["O", 0.9842, 0.4024, 0.7362], ["O", 0.2493, 0.4856, 0.9579], ["O", 0.9056, 0.8761, 0.8921], ["O", 0.0811, 0.2514, 0.8093], ["O", 0.2059, 0.824, 0.8069], ["O", 0.4838, 0.9462, 0.4549], ["O", 0.9465, 0.2463, 0.519], ["O", 0.5197, 0.5447, 0.89], ["O", 0.0985, 0.7422, 0.7388], ["O", 0.4267, 0.7858, 0.9623], ["Ta", 0.8744, 0.3891, 0.9195], ["O", 0.6883, 0.9959, 0.647], ["Ta", 0.1823, 0.8756, 0.7534], ["O", 0.2585, 0.0612, 0.754], ["O", 0.708, 0.1073, 0.9705], ["O", 0.2587, 0.2571, 0.8862], ["Ta", 0.7305, 0.7646, 0.5884], ["O", 0.115, 0.1973, 0.7286], ["Ta", 0.9441, 0.6655, 0.6676], ["O", 0.9404, 0.2917, 0.9602], ["O", 0.7518, 0.3318, 0.6141], ["O", 0.7316, 0.7287, 0.8664], ["O", 0.1153, 0.6249, 0.4296], ["O", 0.8838, 0.7499, 0.7942], ["Ta", 0.8908, 0.6268, 0.8389], ["O", 0.6092, 0.0896, 0.7213], ["O", 0.1052, 0.6295, 0.6499], ["O", 0.432, 0.7614, 0.5287], ["O", 0.8811, 0.876, 0.4291], ["O", 0.046, 0.7565, 0.9479], ["Ta", 0.0278, 0.3033, 0.6958], ["O", 0.5662, 0.8245, 0.9026], ["O", 0.1392, 0.6276, 0.9978], ["Ta", 0.2237, 0.7134, 0.8496], ["Ta", 0.0555, 0.9116, 0.9133], ["Ta", 0.4436, 0.2551, 0.6597], ["O", 0.5444, 0.5055, 0.4609], ["O", 0.3897, 0.7433, 0.8605], ["Ta", 0.6091, 0.5469, 0.7669], ["O", 0.0696, 0.0618, 0.8861], ["O", 0.7082, 0.7163, 0.4543], ["Ta", 0.3986, 0.1412, 0.8497], ["Ta", 0.5491, 0.6809, 0.8653], ["O", 0.1186, 0.4064, 0.665], ["Ta", 0.2406, 0.5344, 0.6371], ["Ta", 0.2365, 0.1002, 0.6928], ["O", 0.7346, 0.6841, 0.5443], ["O", 0.9842, 0.4242, 0.4511], ["O", 0.5198, 0.9841, 0.5697], ["Ca", 0.6196, 0.2228, 0.7716], ["O", 0.997, 0.3094, 0.8844], ["Ta", 0.9828, 0.2542, 0.4646], ["O", 0.8475, 0.7044, 0.6227], ["Ta", 0.9243, 0.8039, 0.7441], ["Ta", 0.1138, 0.2098, 0.8652], ["Ta", 0.6296, 0.171, 0.9241], ["O", 0.5813, 0.3451, 0.677], ["Ta", 0.736, 0.8736, 0.9043], ["O", 0.9905, 0.0906, 0.4483], ["O", 0.2709, 0.567, 0.8172], ["O", 0.3422, 0.7982, 0.7423], ["O", 0.6023, 0.6602, 0.7257], ["O", 0.504, 0.22, 0.8863], ["O", 0.7697, 0.4685, 0.9569], ["O", 0.3672, 0.3649, 0.4313], ["O", 0.343, 0.378, 0.6426], ["O", 0.1521, 0.2548, 0.4518], ["O", 0.0457, 0.9824, 0.9631], ["O", 0.3246, 0.8623, 0.6025], ["Ca", 0.3282, 0.0474, 0.577], ["O", 0.9719, 0.2967, 0.5953], ["O", 0.3821, 0.3727, 0.9957], ["O", 0.2977, 0.9783, 0.5148], ["O", 0.2365, 0.3784, 0.7546], ["O", 0.6234, 0.129, 0.4285], ["O", 0.544, 0.2725, 0.9586], ["O", 0.3714, 0.2144, 0.709], ["O", 0.0396, 0.6827, 0.8538], ["O", 0.2718, 0.7909, 0.4552], ["O", 0.7747, 0.8859, 0.7285], ["O", 0.954, 0.8208, 0.682], ["O", 0.7474, 0.2756, 0.9064], ["O", 0.2024, 0.9418, 0.6956], ["O", 0.1146, 0.1818, 0.657], ["Ta", 0.857, 0.4245, 0.7737], ["O", 0.2657, 0.9751, 0.9509], ["Ta", 0.2162, 0.212, 0.78], ["O", 0.5412, 0.1746, 0.621], ["O", 0.6151, 0.6238, 0.9835], ["O", 0.5538, 0.6433, 0.8108], ["O", 0.8072, 0.285, 0.7922], ["O", 0.2068, 0.202, 0.5752], ["Ta", 0.1299, 0.5992, 0.9403], ["Ca", 0.402, 0.388, 0.9217], ["Ca", 0.7031, 0.5615, 0.4909], ["O", 0.0234, 0.9413, 0.7581], ["O", 0.8221, 0.2643, 0.4457], ["O", 0.8679, 0.2607, 0.6829], ["O", 0.1503, 0.1653, 0.986], ["O", 0.2241, 0.6035, 0.8948], ["O", 0.5215, 0.4068, 0.784], ["O", 0.0041, 0.5043, 0.9347], ["O", 0.2365, 0.1093, 0.8273], ["Ta", 0.6511, 0.9523, 0.6982], ["O", 0.8374, 0.5093, 0.6634], ["O", 0.7654, 0.8861, 0.9593], ["O", 0.7757, 0.4203, 0.5367], ["Ta", 0.1298, 0.2931, 0.6089], ["Ta", 0.8326, 0.2919, 0.5592], ["O", 0.5715, 0.7434, 0.6081], ["O", 0.7523, 0.549, 0.799], ["O", 0.5192, 0.8491, 0.6916]]}, "definitions": "The barrier for holes is the channel's valence edge less the insulator's, and that for electrons is the insulator's conduction edge less the channel's. By our own rule, the glass's valence edge passes over one filled level for every 20 anions, which in oxides usually puts it 0.2 to 0.7 eV under the highest, and with nitrogen can put it further. Its conduction edge passes over up to as many empty levels that are spread over fewer than ten atoms.", "run_times": ["r²SCAN and HSE06 on the channel's crystal in our DFT code (8 atoms): 227 s on 16 vCPUs (AMD EPYC).", "melt, quench and vibrations of the glass with PET-MAD, 6 runs (97 atoms): 1,862 to 2,019 s each on 4 vCPUs (AMD EPYC).", "r²SCAN relaxation of the glass in our DFT code, 6 runs (97 atoms): 222 to 972 s each on 16 vCPUs (Intel Xeon).", "levels of the glass in our DFT code, once with HSE06 and twice with dielectric-dependent PBE0, 6 runs (97 atoms): 283 to 725 s each on 16 vCPUs (Intel Xeon).", "melt and quench of the insulator on the channel with PET-MAD, 10 runs (224 atoms): 659 to 1,259 s each on 16 vCPUs (AMD EPYC, Intel Xeon).", "r²SCAN relaxation of the stack in our DFT code, 10 runs (224 atoms): 256 to 827 s each on 16 vCPUs (AMD EPYC, Intel Xeon)."]}